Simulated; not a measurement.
{"formula": "Y2In3PaTe6", "space_group": "C2/m", "property": "Bader charges", "method": {"name": "r²SCAN+rVV10, with Bader's analysis of the density", "program": "our DFT code", "known_error": "In our tests on over 100 crystals, our DFT code's and VASP's mean charges of an element differed by 0.01 e in the median, and by about 0.3 e at most, in perchlorates, where our DFT code's match a calculation with all the electrons."}, "notes": ["A Bader charge is not an oxidation state: in a salt it's usually smaller, and in an alloy it also counts how the atoms share the space.", "Our own script averages the atoms' charges, and gives any maximum of the density on a bond between two like atoms of a non-metal or metalloid to those atoms.", "Electrons between the atoms, as in an electride, count as an atom's unless the density has a maximum there.", "The values leave out spin–orbit coupling.", "The remaining notes are on the crystal's structure and ground state.", "Few compounds of Pa have been made, so a missing competing phase is likelier than usual.", "A partly filled 5f shell has several states in r²SCAN, and a calculation can end in one that is up to 0.1 eV per atom above the lowest, with another gap and another ranking of the magnetic orders. In our tests, r²SCAN's volumes for metals with moments on uranium, plutonium or americium ran from 6% too small to 15% too large.", "The ground state's moments on protactinium are the spins alone, without the orbital moments that spin–orbit coupling brings. The real moments on protactinium, and their order, may be quite different, and in many such metals they vanish.", "DFT can miss strong correlation in the 5f bands of protactinium, so the real states at the Fermi level may be quite different.", "r²SCAN+rVV10 can give a metal moments that are too large, or that the real one lacks, and can choose the wrong order."], "caution": "The crystal's structure or ground state is in some doubt; see the notes after the results.", "structure": {"cell": {"a": 7.551, "b": 13.168, "c": 8.491, "beta": 107.55}, "sites": [["Y", "4g", 0, 0.165, 0], ["In", "2c", 0, 0, 0.5], ["In", "4h", 0, 0.3344, 0.5], ["Pa", "2b", 0, 0.5, 0], ["Te", "4i", 0.2382, 0, 0.2249], ["Te", "8j", 0.2425, 0.3312, 0.2236]], "relaxed_in": "r²SCAN+rVV10", "starting_structure": "a calculated one from the Alexandria database"}, "values": {"mean_charges_e": {"Y": 1.79, "In": 0.56, "Pa": 1.77, "Te": -1.17}, "mean_basin_volumes_Å3": {"Y": 17.0, "In": 29.5, "Pa": 24.3, "Te": 42.6}}, "ground_state": {"method": "r²SCAN+rVV10", "program": "our DFT code", "energy_above_hull_meV_per_atom": 79, "magnetic_order": "antiferromagnetic", "kind_of_order_is_decided_in_this_method": false}, "notes_on_the_results": {"notes": ["The remaining notes are on the crystal's structure and ground state.", "The magnetic order is undecided, since the lowest states are too close to rank with confidence.", "Spin–orbit coupling takes the ground state's density of states at the Fermi level from 0.26 to 0.33 per eV per atom."]}, "run_times": {"this_property": ["Our DFT code, r²SCAN+rVV10 single point with Bader charges (24 atoms, 144 k-points, spin-polarised): 9.2 min on 16 vCPUs (Intel Xeon)."]}}